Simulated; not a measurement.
{"formula": "La6Mg2CoNi", "space_group": "I4/m", "property": "relaxed structure and formation energy", "method": {"name": "r²SCAN", "program": "dft", "known_error": "On alloys and other crystals with few anions or none in our tests, it missed measured formation enthalpies by 0.05 eV per atom and volumes by 1.5% on average. Its competing phases and elements may have used any of our builds. Put on one zero, their energies agreed within 0.13 meV per atom in nine of ten, but about one magnetic run in fifty ended in another state."}, "notes": ["A learned potential took the relaxation's first steps, and DFT finished it. No distortion of lower symmetry was looked for, except any that an order of spins or orbitals brings, so the crystal may be unstable against one.", "The hull is built from a list of measured and predicted phases of these elements, in the same method. Most of those were relaxed by a learned potential and then loosely by DFT, which in a few left the potential's cell as it was.", "In our tests the cohesive energies of 22 transition metals missed by 0.4 eV per atom on average, and a compound carries its elements' errors in proportion.", "The states at the Fermi level are averaged over about 0.1 eV.", "A label such as La1 counts that element's sites, in the structure's order.", "Our list of phases has no other structure of this formula, so none was compared.", "r²SCAN puts the magnetic metals Cr, Fe and Co too low in energy beside many of their compounds, so one that has been made can seem unstable, most of all where that element is among its competing phases. In our tests, the formation energies of CoSb, Co₂P, Zr₂Co, HfCo₂, FeGe, FeSi and Cr₃Si lay about 0.1 to 0.2 eV per atom above measured ones, but those of Pt's alloys with Cr or Fe (CrPt₃, FePt, FePt₃ and Fe₃Pt) lay about as far below."], "structure": {"cell": {"a": 7.568, "c": 11.253}, "sites": [["La", "4e", 0, 0, 0.2615], ["La", "8h", 0.2026, 0.2737, 0], ["Mg", "4d", 0, 0.5, 0.25], ["Co", "2a", 0, 0, 0], ["Ni", "2b", 0, 0, 0.5]], "relaxed_in": "r²SCAN", "before_relaxation": {"source": "a calculated one from the Alexandria database", "space_group": "C2/m", "cell": {"a": 10.629, "b": 11.314, "c": 7.549, "beta": 134.73}, "sites": [["La", "4g", 0, 0.2513, 0], ["La", "4i", 0.1946, 0, 0.9019], ["La", "4i", 0.2923, 0, 0.4888], ["Mg", "4h", 0, 0.2493, 0.5], ["Co", "2a", 0, 0, 0], ["Ni", "2b", 0, 0.5, 0]]}}, "values": {"formation_energy_eV_per_atom": -0.059, "energy_above_hull_meV_per_atom": 80, "cohesive_energy_eV_per_atom": 3.7, "band_gap_eV": 0.0, "states_at_fermi_level_per_eV_per_atom": 1.25, "unenhanced_sommerfeld_coefficient_mJ_per_K2_per_mol_of_atoms": 2.95, "density_g_per_cm3": 5.15, "volume_Å3_per_atom": 32.22, "magnetic_order": "none", "dimensions_of_bonding": 3, "is_polar": false, "nearest_neighbours_Å": {"La–Co": 2.58, "La–Ni": 2.68, "La–Mg": 3.63}, "neighbours": {"La1": "1 Ni at 2.68 Å, 1 Co at 2.94 Å (Ni–La–Co 180°), 4 Mg at 3.79 Å and 8 La (4 at 3.90 and 4 at 3.91 Å)", "La2": "1 Co at 2.58 Å, 1 Ni at 2.83 Å (Co–La–Ni 164°), 4 Mg (2 at 3.63 and 2 at 4.16 Å) and 8 La at 3.64 to 4.00 Å", "Mg": "12 La (4 at 3.63, 4 at 3.79 and 4 at 4.16 Å)", "Co": "6 La (4 at 2.58 and 2 at 2.94 Å) [octahedron, uneven bonds]", "Ni": "6 La (2 at 2.68 and 4 at 2.83 Å) [octahedron]"}, "lowest_mixture_of_other_formulas": [{"formula": "La23Mg4Ni7", "space_group": "P6_3mc", "share_of_atoms": 0.486, "formation_energy_eV_per_atom": -0.182, "structure_is_from": "the Materials Project"}, {"formula": "LaMg", "space_group": "Pm-3m", "share_of_atoms": 0.286, "formation_energy_eV_per_atom": -0.125, "structure_is_from": "the Materials Project"}, {"formula": "LaCo", "space_group": "P6_3/mmc", "share_of_atoms": 0.181, "formation_energy_eV_per_atom": -0.07, "structure_is_from": "our own calculations"}, {"formula": "La4Co", "space_group": "I4_1/amd", "share_of_atoms": 0.048, "formation_energy_eV_per_atom": -0.05, "structure_is_from": "Alexandria"}], "energy_above_that_mixture_meV_per_atom": 80}, "notes_on_the_results": {"notes": ["The crystal's relaxation began in space group C2/m with 10 atoms in the primitive cell, and ended within 0.03 Å of the higher symmetry of space group I4/m.", "The formation energy is relative to double hcp La, hcp Mg, ferromagnetic fcc Co (lower in r²SCAN than its usual form) and ferromagnetic fcc Ni.", "No lower state came from starting with parallel or opposed spins."]}, "run_times": {"relaxation_and_ground_state": ["The learned potential PET-OMat, first guess at the structure, which DFT may not use (10 atoms): 8 s on 4 vCPUs (AMD EPYC).", "r²SCAN single point, 2 runs (10 atoms): 26 s (5×5×5 k-mesh, light settings) and 65 s (3×3×3 k-mesh, spin-polarised) on 4 vCPUs (Intel Xeon).", "r²SCAN single point, 8 runs (10 atoms, 5×5×5 k-mesh, spin-polarised, light settings): 30 to 69 s each on 16 vCPUs (Intel Xeon), summing to 5.8 min.", "r²SCAN relaxation, 2 runs (10 atoms): 37 s (5×5×5 k-mesh, 7 steps) and 37 s (300 k-points, 3 steps) on 16 vCPUs (Intel Xeon).", "r²SCAN single point with band energies (10 atoms, 144 k-points, bands at 214 k-points): 19 s on 16 vCPUs (AMD EPYC).", "Together these used 2.1 vCPU-hours."]}}